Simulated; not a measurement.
{"formula": "BaIn2P2", "space_group": "P2/m", "property": "refractive index and optical absorption", "method": {"name": "r²SCAN+rVV10 by independent particles, moved to HSE06's gap, without excitons, local fields, phonons or spin–orbit coupling", "program": "dft", "known_error": "In our tests on 54 crystals with direct gaps over 1.2 eV, it missed the refractive index measured below the gap by 3% on average, while Abbe numbers were about a quarter too high, and absorption near the edge was often only half the measured."}, "notes": ["The onsets share the error of HSE06's gap. In our tests on 150 semiconductors to which it gave 1 to 4 eV, HSE06 missed the measured gap by 0.3 eV on average, and was up to about 1 eV too narrow in ionic ones.", "Coordinates of k are in the reciprocal axes of the conventional cell."], "caution": "Some of these results are doubtful; see the notes after them.", "values": {"refractive_index_at_long_wavelengths": 3.24, "electronic_permittivity": 10.5, "refractive_index_at_589_nm": 3.97, "refractive_index_at_589_nm_by_polarisation": {"along b": 3.86, "at 47° from a": 3.94, "at 41° from c": 4.11}, "birefringence_at_long_wavelengths": 0.113, "birefringence_at_589_nm": 0.254, "abbe_number": null, "onset_of_direct_absorption_at_1_per_μm_eV": 1.59, "onset_above_band_gap_eV": 0.41, "onset_of_direct_absorption_at_10_per_μm_eV": 2.29, "direct_absorption_at_589_nm_per_μm": 5.9, "efficiency_of_an_ideal_solar_cell_0.5_μm_thick_by_direct_absorption_percent": 24.7}, "structure": {"cell": {"a": 10.124, "b": 4.18, "c": 13.062, "beta": 96.04}, "sites": [["Ba", "1a", 0, 0, 0], ["Ba", "1g", 0.5, 0, 0.5], ["Ba", "2n", 0.182, 0.5, 0.2883], ["In", "2m", 0.119, 0, 0.5715], ["In", "2m", 0.3914, 0, 0.0594], ["In", "2n", 0.2043, 0.5, 0.8351], ["In", "2n", 0.4182, 0.5, 0.7253], ["P", "2m", 0.0608, 0, 0.7647], ["P", "2m", 0.4246, 0, 0.2612], ["P", "2n", 0.2332, 0.5, 0.0349], ["P", "2n", 0.2717, 0.5, 0.5423]], "relaxed_in": "r²SCAN+rVV10", "starting_structure": "a calculated one from the Open Quantum Materials Database"}, "ground_state": {"method": "r²SCAN+rVV10", "program": "dft", "energy_above_hull_meV_per_atom": 0, "magnetic_order": "none"}, "notes_on_the_results": {"notes": ["Every transition is moved up by 0.28 eV, which makes the least direct gap 1.19 eV, as in HSE06. That is also its band gap.", "The transition across r²SCAN+rVV10's least direct gap, at the zone-boundary point k = (0.5, 0, −0.5), is allowed: its Kane energy 2|p|²/m is 1.01 eV, as a mean over polarisations.", "Direct absorption that is under 1 per μm, but can still matter in a thick piece, begins at the least direct gap of 1.19 eV.", "Some polarisation reaches 1 per μm at 1.26 eV, and at 1.98 eV all of them do, a spread of 0.72 eV. The first polarisation lies at 19° from a and the last along b, 90° apart.", "Up to 8 eV, the mean ε₂, smoothed by 0.1 eV, has a peak of 18 at 3.9 eV.", "Light of 589 nm lies above the direct gap, so the index there is the real part of a complex one, which we haven't tested and which can change fast with the wavelength. The mean index rises by 0.4631 from 656 to 486 nm, for an Abbe number of 6.4, which doesn't count, since the crystal absorbs at or near those wavelengths.", "Sunlight (AM1.5G) offers 40.6 mA/cm² above the band gap of 1.19 eV, of which a film 500 nm thick on a mirror, with no reflection at its front, absorbs 30.2. With only the radiative loss of a perfect absorber with that gap, a film's efficiency would be 24.7%.", "The remaining notes are on the crystal's structure and ground state.", "At its size, the gap in r²SCAN+rVV10 is typically 20 to 40% too narrow, by our tests, and can be under half the real one."]}, "run_times": {"this_property": ["HSE06 single point with band energies (20 atoms, 30 k-points, bands at 6 k-points): 59 s on 32 vCPUs (Intel Xeon).", "r²SCAN+rVV10 single point with independent-particle optics (20 atoms, 30 k-points, 210 bands, k·p interpolation between the k-points): 3.6 min on 4 vCPUs (Intel Xeon).", "r²SCAN+rVV10 single point with independent-particle optics (20 atoms, 30 k-points, 1 k-point for the optics, 51 empty bands): 28 s on 16 vCPUs (Intel Xeon).", "Together these used 54 vCPU-minutes."]}}